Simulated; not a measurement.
{"formula": "C26H26BrN3O3", "space_group": "P1", "property": "effective masses", "method": {"name": "r²SCAN+rVV10 without spin–orbit coupling or phonons, as the bare bands' conductivity masses, averaged over each edge's carriers at 300 K", "program": "The DFT code and BoltzTraP2 26.3.1"}, "notes": ["A carrier's mass is the harmonic mean over directions.", "The distance to the next band is the least at one k-point, among the states within 0.1 eV of the edge.", "A density-of-states mass gives the effective density of states at 300 K, and can lie under the conductivity mass where a band isn't parabolic.", "Values are capped at 50 mₑ. A heavier mass is only rough, and the interpolation's noise can make it far too light.", "Coordinates of k are in the reciprocal axes of the conventional cell.", "The remaining notes are on the crystal's structure and ground state.", "In a crystal of molecules, the gap in r²SCAN+rVV10 was typically 35 to 45% narrower than by G₀W₀ in our tests."], "values": {"electron_mass_mₑ": "over 50", "electron_masses_by_direction_mₑ": {"at 6° from b": 37, "at 32° from [101]": "over 50", "at 15° from [10−1]": "over 50"}, "electron_density_of_states_mass_mₑ": 15, "effective_density_of_conduction_states_at_300_K_per_cm3": 1.4e+21, "conduction_bottom_at": "zone-boundary point k = (0, 0.5, 0.5)", "distance_to_the_next_conduction_band_eV": 1.55, "hole_mass_mₑ": 19, "hole_masses_by_direction_mₑ": {"at 8° from a": 10, "at 15° from [1−1−1]": 27, "at 19° from [01−1]": 41}, "hole_density_of_states_mass_mₑ": 7.7, "effective_density_of_valence_states_at_300_K_per_cm3": 5.3e+20, "valence_top_at": "zone-boundary point k = (0.5, 0, −0.5)", "distance_to_the_next_valence_band_eV": 0.21}, "structure": {"cell": {"a": 5.307, "b": 10.571, "c": 10.847, "alpha": 73.38, "beta": 88.08, "gamma": 78.44}, "sites": [["C", "1a", 0, 0, 0], ["C", "1a", 0.0002, 0.1748, 0.3035], ["C", "1a", 0.0536, 0.5544, 0.5782], ["C", "1a", 0.0774, 0.6053, 0.1637], ["C", "1a", 0.173, 0.043, 0.5273], ["C", "1a", 0.2314, 0.1283, 0.3952], ["C", "1a", 0.3439, 0.6952, 0.8329], ["C", "1a", 0.3397, 0.2478, 0.4054], ["C", "1a", 0.406, 0.5555, 0.8844], ["C", "1a", 0.4286, 0.9401, 0.3117], ["C", "1a", 0.4668, 0.7785, 0.8764], ["C", "1a", 0.5182, 0.2772, 0.0153], ["C", "1a", 0.5913, 0.5, 0.983], ["C", "1a", 0.6536, 0.5372, 0.4294], ["C", "1a", 0.6611, 0.7231, 0.9733], ["C", "1a", 0.7077, 0.7495, 0.2576], ["C", "1a", 0.7229, 0.5823, 0.0272], ["C", "1a", 0.7228, 0.4385, 0.5457], ["C", "1a", 0.7351, 1.0055, 0.8277], ["C", "1a", 0.7813, 0.6442, 0.386], ["C", "1a", 0.8004, 0.8059, 0.0221], ["C", "1a", 0.8348, 0.9319, 0.9535], ["C", "1a", 0.9177, 0.5138, 0.1338], ["C", "1a", 0.9209, 0.7451, 0.155], ["C", "1a", 0.9247, 0.4482, 0.6183], ["C", "1a", 0.9805, 0.6522, 0.4625], ["H", "1a", 0.0415, 0.4282, 0.111], ["H", "1a", 0.0528, 0.806, 0.1718], ["H", "1a", 0.0578, 0.2115, 0.2044], ["H", "1a", 0.0841, 0.7339, 0.4307], ["H", "1a", 0.0308, 0.1045, 0.5724], ["H", "1a", 0.0937, 0.9578, 0.5202], ["H", "1a", 0.1648, 0.5604, 0.2599], ["H", "1a", 0.2131, 0.5598, 0.6349], ["H", "1a", 0.2334, 0.6175, 0.0959], ["H", "1a", 0.1936, 0.7392, 0.759], ["H", "1a", 0.1951, 0.3137, 0.4449], ["H", "1a", 0.3055, 0.4914, 0.8509], ["H", "1a", 0.3108, 0.3089, 0.0235], ["H", "1a", 0.3922, 0.3048, 0.3103], ["H", "1a", 0.3468, 1.0073, 0.5885], ["H", "1a", 0.4072, 0.8863, 0.8378], ["H", "1a", 0.5096, 0.2129, 0.4691], ["H", "1a", 0.4958, 0.5302, 0.3723], ["H", "1a", 0.5597, 0.2703, 0.9178], ["H", "1a", 0.5298, 0.7335, 0.2219], ["H", "1a", 0.5838, 0.1801, 0.0853], ["H", "1a", 0.6224, 0.3557, 0.5791], ["H", "1a", 0.8139, 0.921, 0.2856], ["H", "1a", 0.8157, 0.4681, 0.2194], ["H", "1a", 0.8695, 0.2569, 0.3286], ["H", "1a", 0.8945, 0.0955, 0.3099], ["O", "1a", 0.2343, 0.8929, 0.3185], ["O", "1a", 0.4494, 0.0519, 0.3412], ["O", "1a", 0.655, 0.3676, 0.0467], ["N", "1a", 0.1414, 0.058, 0.0285], ["N", "1a", 0.6576, 0.8856, 0.2696], ["N", "1a", 0.6609, 0.0736, 0.7266], ["Br", "1a", 0.0334, 0.3117, 0.7736]], "relaxed_in": "r²SCAN+rVV10", "starting_structure": "a measured one from the Crystallography Open Database"}, "ground_state": {"method": "r²SCAN+rVV10", "program": "dft", "energy_above_hull_meV_per_atom": 225, "magnetic_order": "none"}, "notes_on_the_results": {"notes": ["Electrons, whose edge lies at the zone-boundary point k = (0, 0.5, 0.5): 37.0 mₑ at 6° from b, 95 at 32° from [101] and 130 at 15° from [10−1], with a harmonic mean of 66. Their density-of-states mass, with all bands and valleys, is 14.5 mₑ. At the edge's own wavevector, the next band lies 1.59 eV higher. Among the states within 0.1 eV of the edge, that vertical distance falls to about 1.55 eV."], "on_the_method": {"known_error": "We have no test on crystals of molecules or on bands as narrow as its electrons' and holes', whose masses depend strongly on the functional, and whose real carriers often hop as small polarons."}}, "run_times": {"this_property": ["r²SCAN+rVV10 single point with band energies, 4 runs (59 atoms, 20 k-points): from 17 s (bands at 50 k-points) to 2.4 min (bands at 320 k-points) on 16 vCPUs (AMD EPYC), summing to 5.8 min.", "BoltzTraP2, band interpolation and Boltzmann transport (59 atoms, 3 bands, 111 irreducible k-points): 4 s on 4 vCPUs (AMD EPYC).", "Together these used 94 vCPU-minutes."]}}